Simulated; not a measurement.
{"formula": "Mg30NiCoO32", "space_group": "P4/mmm", "property": "electronic permittivity and Born charges", "method": {"name": "HSE06 perturbation theory, with the ions held, on the structure from r²SCAN+U (U = 2.4 eV on Ni and 2.3 eV on Co), in its magnetic order and averaged over that order's domains", "program": "dft", "known_error": "In our tests of HSE06 on 15 magnetic insulators, beside four in which it gave no value or didn't finish, the electronic permittivity was typically 6% from the measured one, and no crystal's mean error was much over 10%, except in two compounds of Eu, whose values were 20 and 51% too high."}, "notes": ["The indices and the reflectance, at normal incidence, hold well below the gap and above the vibrations, and the polarisability is by Clausius and Mossotti's relation. A single permittivity is a mean over directions, and the single index and the reflectance follow from the mean electronic permittivity. The principal indices are listed lowest first, and the birefringence is their spread.", "Tensors have x along a and y in the plane of a and b, and a Born tensor is that of the atom at its site's listed position, with a row for each direction of the field. An element's sites are numbered in the structure's order.", "The structure's stability wasn't tested in HSE06.", "The remaining notes are on the crystal's structure and ground state.", "In our tests on oxides, the gap in r²SCAN with a U missed measured ones by 0.5 eV on average, and was about as often too wide as too narrow.", "r²SCAN+U can choose the wrong magnetic order, or give one to a crystal that really has none."], "caution": "Some of these results are doubtful; see the notes after them.", "structure": {"cell": {"a": 8.411, "c": 8.411}, "sites": [["Mg", "1a", 0, 0, 0], ["Mg", "1c", 0.5, 0.5, 0], ["Mg", "2e", 0, 0.5, 0.5], ["Mg", "2f", 0, 0.5, 0], ["Mg", "4j", 0.25, 0.25, 0], ["Mg", "4k", 0.2495, 0.2495, 0.5], ["Mg", "8s", 0.2495, 0, 0.2506], ["Mg", "8t", 0.25, 0.5, 0.2502], ["Ni", "1b", 0, 0, 0.5], ["Co", "1d", 0.5, 0.5, 0.5], ["O", "2g", 0, 0, 0.2488], ["O", "2h", 0.5, 0.5, 0.2471], ["O", "4i", 0, 0.5, 0.25], ["O", "4l", 0.2498, 0, 0], ["O", "4m", 0.251, 0, 0.5], ["O", "4n", 0.2498, 0.5, 0], ["O", "4o", 0.2469, 0.5, 0.5], ["O", "8r", 0.25, 0.25, 0.2504]], "relaxed_in": "r²SCAN+U (U = 2.4 eV on Ni and 2.3 eV on Co)", "starting_structure": "a calculated one from the Materials Project"}, "values": {"electronic_permittivity": 3.07, "refractive_index": 1.75, "principal_refractive_indices": [1.752, 1.753, 1.753], "birefringence": 0.001, "reflectance_below_the_gap": 0.075, "electronic_polarisability_Å3_per_formula_unit": 58.0, "electronic_permittivity_tensor": [[3.07, 0, 0], [0, 3.07, 0], [0, 0, 3.07]], "born_charges_e": [{"site": "Mg1", "mean": 2.06, "tensor": [[1.99, 0, 0], [0, 1.99, 0], [0, 0, 2.19]]}, {"site": "Mg2", "mean": 2.05, "tensor": [[1.99, 0, 0], [0, 1.99, 0], [0, 0, 2.16]]}, {"site": "Mg3", "mean": 2.11, "tensor": [[2.16, 0, 0], [0, 2.18, 0], [0, 0, 1.98]]}, {"site": "Mg4", "mean": 1.99, "tensor": [[1.99, 0, 0], [0, 1.99, 0], [0, 0, 2.0]]}, {"site": "Mg5", "mean": 2.0, "tensor": [[1.99, 0, 0], [0, 1.99, 0], [0, 0, 2.03]]}, {"site": "Mg6", "mean": 1.99, "tensor": [[2.01, 0.16, 0], [0.16, 2.01, 0], [0, 0, 1.96]]}, {"site": "Mg7", "mean": 2.0, "tensor": [[2.0, 0, -0.09], [0, 1.99, 0], [-0.08, 0, 2.0]]}, {"site": "Mg8", "mean": 2.0, "tensor": [[2.0, 0, 0.08], [0, 1.99, 0], [0.08, 0, 2.0]]}, {"site": "Ni", "mean": 1.82, "tensor": [[1.82, 0, 0], [0, 1.82, 0], [0, 0, 1.81]]}, {"site": "Co", "mean": 1.96, "tensor": [[1.96, 0, 0], [0, 1.96, 0], [0, 0, 1.95]]}, {"site": "O1", "mean": -1.98, "tensor": [[-1.85, 0, 0], [0, -1.85, 0], [0, 0, -2.24]]}, {"site": "O2", "mean": -2.0, "tensor": [[-1.87, 0, 0], [0, -1.87, 0], [0, 0, -2.25]]}, {"site": "O3", "mean": -2.02, "tensor": [[-2.04, 0, 0], [0, -2.04, 0], [0, 0, -1.99]]}, {"site": "O4", "mean": -2.01, "tensor": [[-1.99, 0, 0], [0, -1.99, 0], [0, 0, -2.05]]}, {"site": "O5", "mean": -1.99, "tensor": [[-2.24, 0, 0], [0, -1.89, 0], [0, 0, -1.84]]}, {"site": "O6", "mean": -2.01, "tensor": [[-1.99, 0, 0], [0, -1.99, 0], [0, 0, -2.05]]}, {"site": "O7", "mean": -2.01, "tensor": [[-2.25, 0, 0], [0, -1.92, 0], [0, 0, -1.86]]}, {"site": "O8", "mean": -1.99, "tensor": [[-1.99, -0.03, 0], [-0.03, -1.99, 0], [0, 0, -1.99]]}]}, "ground_state": {"method": "r²SCAN+U", "program": "dft", "energy_above_hull_meV_per_atom": 1, "magnetic_order": "ferrimagnetic", "kind_of_order_is_decided_in_this_method": false}, "notes_on_the_results": {"notes": ["Those differ slightly, which adds to the error of any difference between the runs, and can by itself fail a check.", "The field's k-mesh was a little too coarse. So HSE06's response is corrected by half of the change that PBEsol+U shows from that mesh to a converged one, since HSE06's electronic permittivity changed by about that share in our tests. Uncorrected, the mean electronic permittivity is 3.05.", "The remaining notes are on the crystal's structure and ground state.", "The magnetic order is undecided, since the lowest states are too close to rank with confidence."]}, "run_times": {"this_property": ["HSE06 single point (64 atoms, 4 k-points, spin-polarised): 6.9 min on 16 vCPUs (AMD EPYC).", "HSE06 DFPT permittivity and Born charges with their ground state (64 atoms, 4 k-points, spin-polarised): 28 min on 32 vCPUs (AMD EPYC).", "PBEsol+U single point, 3 runs (64 atoms, spin-polarised): from 19 s (16 k-points) to 54 s (96 k-points) on 16 vCPUs, summing to 1.8 min.", "PBEsol+U search for the lowest filling of the orbitals (64 atoms, 4 k-points, spin-polarised, light settings): 2.8 min on 16 vCPUs (Intel Xeon).", "PBEsol+U single point with band energies, 2 runs (64 atoms, 96 k-points, spin-polarised): 47 s (bands at 47 k-points) and 50 s (bands at 53 k-points) on 16 vCPUs (AMD EPYC).", "PBEsol+U DFPT permittivity and Born charges with their ground state (64 atoms, 4 k-points, spin-polarised): 4.3 min on 16 vCPUs (Intel Xeon).", "PBEsol+U DFPT permittivity and Born charges with their ground state (64 atoms, 16 k-points, further k-points of its own for the field's response, spin-polarised): 4.4 min on 16 vCPUs (AMD EPYC).", "Together these used 21 vCPU-hours."]}}